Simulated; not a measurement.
{"formula": "Hf4TiRh3", "space_group": "Pmmm", "property": "plasma frequency and Fermi velocity", "method": {"name": "r²SCAN", "program": "The DFT code and BoltzTraP2 26.3.1", "known_error": "In our tests on 28 metals, its plasma frequencies missed the measured ones by 13% in the median and were mostly too high, most of all in the magnets Fe and FeSn, at 1.7 and 2.6 times the measured."}, "notes": ["BoltzTraP2 interpolated the bands from 2309 irreducible k-points. The sums over the Fermi surface are at 300 K, without spin–orbit coupling. The plasma frequency is Drude's, unscreened. All electrons are taken to have one mean free path λ, which isn't calculated. Correlations that make electrons heavier are left out.", "These are the figures of the magnetic order that is given, and can change much with that order.", "The remaining notes are on the crystal's structure and ground state.", "r²SCAN can give a metal moments that are too large, or that the real one lacks, and can choose the wrong order."], "values": {"plasma_frequency_eV": 4.02, "rms_fermi_velocity_1e5_m_per_s": 4.12, "resistivity_times_mean_free_path_1e-16_ohm_m2": 13.4, "lowest_plasma_frequency_eV": 3.26, "highest_plasma_frequency_eV": 4.97, "resistivity_times_mean_free_path_along_best_axis_1e-16_ohm_m2": 9.54, "resistivity_times_mean_free_path_along_worst_axis_1e-16_ohm_m2": 19.5}, "structure": {"cell": {"a": 3.408, "b": 4.541, "c": 9.155}, "sites": [["Hf", "1a", 0, 0, 0], ["Hf", "1c", 0, 0, 0.5], ["Hf", "2r", 0, 0.5, 0.2585], ["Ti", "1f", 0.5, 0.5, 0], ["Rh", "1h", 0.5, 0.5, 0.5], ["Rh", "2s", 0.5, 0, 0.2562]], "relaxed_in": "r²SCAN", "starting_structure": "a calculated one from the Alexandria database"}, "ground_state": {"method": "r²SCAN", "program": "dft", "energy_above_hull_meV_per_atom": 49, "magnetic_order": "antiferromagnetic"}, "notes_on_the_results": {"notes": ["The plasma frequency is 4.97 eV along a, 3.63 along b and 3.26 along c, with a root mean square of 4.02. On their own k-mesh, these sums have 0.65 states per eV and atom at the Fermi level.", "The resistivity times λ is 9.54 × 10⁻¹⁶ Ω m² along a, 14.6 along b and 19.5 along c, with a harmonic mean of 13.4."]}, "run_times": {"this_property": ["r²SCAN single point with band energies, 15 runs (16 atoms, 320 k-points, spin-polarised): from 59 s (bands at 56 k-points) to 3.1 min (bands at 320 k-points) on 16 vCPUs, summing to 29 min.", "BoltzTraP2, band interpolation and Boltzmann transport, 5 runs (16 atoms): from 5 s (18 bands, 56 irreducible k-points) to 43 s (20 bands, 2,309 irreducible k-points) on 4 vCPUs (AMD EPYC), summing to 73 s.", "Together these used 7.8 vCPU-hours."]}}